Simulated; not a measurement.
{"formula": "Sc2MgTi", "space_group": "P4/mmm", "property": "optical response and colour of a metal", "method": {"name": "r²SCAN", "program": "dft", "known_error": "In our tests on 21 metals, its reflectance near 633 nm missed the measured one by 4 percentage points in the median, but by 19 to 28 in copper, TiN and AuAl₂, and in an earlier test by 38 in VN."}, "notes": ["The spectrum is that of independent particles, without local fields or spin–orbit coupling. The free electrons' damping isn't calculated, but taken as 0.1 eV. The transitions between bands are smeared by 0.1 eV, and their lifetimes, which would smooth peaks and dips, are left out.", "A reflectance is a flat surface's at normal incidence, and the colour is that of its mirror reflection in daylight. They and ε are means over polarisations. The film is free-standing and has that mean ε, and the sunlight is AM1.5G. The sphere is far smaller than the wavelength, and a value for a range is a mean over photon energy.", "These are the figures of the magnetic order that is given, and can change much with that order. The plasma energy and colour can be far off if the moments are false.", "The lowest plasmon is taken as the first energy at which ε₁ rises through zero with an ε₂ under 2, or under 5 if that zero is sharp. The strongest peak of energy loss can lie far higher."], "caution": "The crystal's structure or ground state is in some doubt; see the notes after the results.", "structure": {"cell": {"a": 3.258, "c": 8.449}, "sites": [["Sc", "2g", 0, 0, 0.2688], ["Mg", "1c", 0.5, 0.5, 0], ["Ti", "1d", 0.5, 0.5, 0.5]], "relaxed_in": "r²SCAN", "starting_structure": "a calculated one from the Alexandria database"}, "values": {"unscreened_plasma_energy_of_free_electrons_eV": 1.92, "least_unscreened_plasma_energy_over_polarisations_eV": 1.52, "polarisation_of_plasmon_and_onset": "across c", "lowest_plasmon_eV": 5.26, "interband_onset_eV": null, "reflectance_percent": {"450 nm": 52, "550 nm": 56, "633 nm": 58, "650 nm": 57}, "permittivity_at_633_nm": {"ε1": -4.0, "ε2": 20}, "interband_ε2": {"0.5 eV": 69, "0.75 eV": 50, "1 eV": 37, "1.25 eV": 32, "1.5 eV": 24, "2 eV": 19, "3 eV": 10, "5 eV": 4.2}, "plasmonic_quality_−ε1/ε2_at_633_nm": 0.2, "colour_CIELAB": {"L*": 80, "a*": -1, "b*": 4, "C*": 4}, "sunlight_absorbed_by_an_opaque_piece_percent": 42, "daylight_through_a_10_nm_film_percent": 26, "width_of_hyperbolic_range_eV": 0.0, "absorption_of_a_small_sphere_in_water_um2_per_um3": {"400 to 700 nm": 20, "700 to 1350 nm": 5.3}, "mean_interband_ε2_from_800_to_2500_nm": 40}, "ground_state": {"method": "r²SCAN", "program": "dft", "energy_above_hull_meV_per_atom": 15, "magnetic_order": "antiferromagnetic"}, "notes_on_the_results": {"notes": ["The free electrons' plasma energy is 1.92 eV (2.1 across c and 1.5 along c). The plasmon is given for light polarised across c, where the crystal conducts best. That polarisation's ε₁ first rises through zero at 0.16 eV, but with an ε₂ of 164 that is too damped to count as a plasmon. The lowest zero that is sharp, or has little loss, is the plasmon at 5.26 eV. By axis, the lowest plasmons are: 5.26 eV (a zero at 0.16 eV is too damped) across c and 5.50 eV (a zero at 0.11 eV is too damped) along c.", "Up to 8 eV, the mean ε₂ of the transitions between bands has a local peak of 8.0 at 6.0 eV. For light polarised across c, the ε₂ of the transitions between bands is already over 1 at 0.3 eV, the lowest energy that is looked at, so no onset is given. A clear window, in which it stays under 1 just above the plasmon, is looked for only where the plasmon lies under 5 eV.", "The absorption of a small sphere of it in water has no strong, clear peak between 0.5 and 5 eV, but rises to 110 μm² per μm³ by 5 eV. The sphere's plasmon needs ε₁ near −3.5 and a small ε₂.", "From 0.51 eV to 1.38 eV, ε₁ is negative for one polarisation and positive for another, and that is the widest of several such stretches. But to count as hyperbolic it has to be larger in size than ε₂ in both, and no such range is 0.05 eV wide. Within that stretch it comes nearest at 1.25 eV, where ε is −7.0 + 29i across c and 9.2 + 37i along c.", "The remaining notes are on the crystal's structure and ground state.", "Only some starts reach its moments, and DFT often gives such a metal moments that the real one lacks, so this one's may not be real."]}, "run_times": {"this_property": ["r²SCAN single point with independent-particle optics (8 atoms, 486 k-points, 126 bands, k·p interpolation between the k-points, spin-polarised): 2.5 min on 4 vCPUs (AMD EPYC)."]}}